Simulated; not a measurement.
{"formula": "CoNiSi4", "space_group": "R-3m", "property": "relaxed structure and formation energy", "method": {"name": "r²SCAN", "program": "dft", "known_error": "On alloys and other crystals with few anions or none in our tests, it missed measured formation enthalpies by 0.05 eV per atom and volumes by 1.5% on average. Its competing phases and elements may have used one too. Put on one zero, their energies agreed within 0.13 meV per atom in nine of ten, but about one magnetic run in fifty ended in another state."}, "notes": ["A learned potential took the relaxation's first steps, and DFT finished it. No distortion of lower symmetry was looked for, except any that an order of spins or orbitals brings, so the crystal may be unstable against one.", "The hull is built from a list of measured and predicted phases of these elements, in the same method. Most of those were relaxed by a learned potential and then loosely by DFT, which in a few left the potential's cell as it was.", "In our tests the cohesive energies of 22 transition metals missed by 0.4 eV per atom on average, and a compound carries its elements' errors in proportion.", "The states at the Fermi level are averaged over about 0.1 eV.", "A label such as Si1 counts that element's sites, in the structure's order.", "The formation energy is relative to ferromagnetic fcc Co (lower in r²SCAN than its usual form), ferromagnetic fcc Ni and diamond Si.", "Our list of phases has no other structure of this formula, so none was compared.", "The relaxed crystal is itself among the listed phases, one from the Materials Project.", "r²SCAN puts the magnetic metals Cr, Fe and Co too low in energy beside many of their compounds, so one that has been made can seem unstable, most of all where that element is among its competing phases. In our tests, the formation energies of CoSb, Co₂P, Zr₂Co, HfCo₂, FeGe, FeSi and Cr₃Si lay about 0.1 to 0.2 eV per atom above measured ones, but those of Pt's alloys with Cr or Fe (CrPt₃, FePt, FePt₃ and Fe₃Pt) lay about as far below."], "structure": {"cell": {"a": 3.772, "c": 18.473}, "sites": [["Co", "3a", 0, 0, 0], ["Ni", "3b", 0, 0, 0.5], ["Si", "6c", 0, 0, 0.1232], ["Si", "6c", 0, 0, 0.373]], "relaxed_in": "r²SCAN", "before_relaxation": {"source": "a calculated one from the Materials Project", "space_group": "R-3m", "cell": {"a": 3.77, "c": 18.484}, "sites": [["Co", "3a", 0, 0, 0], ["Ni", "3b", 0, 0, 0.5], ["Si", "6c", 0, 0, 0.1231], ["Si", "6c", 0, 0, 0.373]]}}, "values": {"formation_energy_eV_per_atom": -0.423, "energy_above_hull_meV_per_atom": 0, "cohesive_energy_eV_per_atom": 5.1, "band_gap_eV": 0.0, "states_at_fermi_level_per_eV_per_atom": 0.17, "unenhanced_sommerfeld_coefficient_mJ_per_K2_per_mol_of_atoms": 0.4, "density_g_per_cm3": 5.03, "volume_Å3_per_atom": 12.65, "magnetic_order": "none", "dimensions_of_bonding": 3, "is_polar": false, "nearest_neighbours_Å": {"Co–Si": 2.28, "Ni–Si": 2.32}, "neighbours": {"Co": "8 Si (2 at 2.28 and 6 at 2.30 Å) [cube]", "Ni": "8 Si (6 at 2.32 and 2 at 2.35 Å) [cube]", "Si1": "1 Co at 2.28 Å, 3 Ni at 2.32 Å and 6 Si (3 at 2.67 and 3 at 2.71 Å)", "Si2": "3 Co at 2.30 Å, 1 Ni at 2.35 Å and 6 Si (3 at 2.62 and 3 at 2.67 Å)"}, "shortest_distances_of_other_pairs_Å": {"Co–Ni": 3.77, "Co–Co": 3.77, "Ni–Ni": 3.77}, "lowest_mixture_of_other_formulas": [{"formula": "Co3NiSi8", "space_group": "C2/m", "share_of_atoms": 0.667, "formation_energy_eV_per_atom": -0.42, "structure_is_from": "our own calculations"}, {"formula": "NiSi2", "space_group": "Fm-3m", "share_of_atoms": 0.333, "formation_energy_eV_per_atom": -0.351, "structure_is_from": "the Materials Project"}], "energy_above_that_mixture_meV_per_atom": -25}, "notes_on_the_results": {"notes": ["No lower state came from starting with parallel spins."]}, "run_times": {"relaxation_and_ground_state": ["The learned potential PET-OMat, first guess at the structure, which DFT may not use (6 atoms): 8 s on 4 vCPUs (Intel Xeon).", "r²SCAN single point, 5 runs (6 atoms): from 3 s (500 k-points, light settings) to 15 s (500 k-points, spin-polarised, light settings) on 4 vCPUs, summing to 42 s.", "r²SCAN relaxation, 2 runs (6 atoms, 5 steps): 7 s (500 k-points) and 9 s (1,323 k-points) on 4 vCPUs.", "r²SCAN single point with band energies (6 atoms, 784 k-points, bands at 300 k-points): 22 s on 4 vCPUs (Intel Xeon Platinum 8259CL).", "Together these used 5.9 vCPU-minutes."]}}